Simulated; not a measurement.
{"formula": "Zn2Ge2As3P", "space_group": "C2", "property": "lattice thermal conductivity", "of": {"temperature_K": 300}, "method": {"name": "the phonons' Boltzmann equation with three-phonon, four-phonon and isotope scattering, and wave-like tunnelling between branches, on forces from r²SCAN", "program": "The DFT code, phono3py 4.13 and FourPhonon 1.3, with our own scripts for the force constants", "known_error": "In our test of r²SCAN near 300 K on 44 crystals that are bonded in three dimensions, it lay typically 13% above single crystals' measured values and 50% above polycrystals', and one in ten was off by a factor of 2."}, "notes": ["As and P are ordered here on sites with like surroundings, over which a real sample may mix them at random. The conductivity is the ordered model's. Scattering by disorder is left out, so the disordered alloy's may be several times lower, above all where it mixes unlike masses.", "The conductivity is a mean over directions, for the perfect lattice as it is at 0 K, whether or not that survives to this temperature.", "The force constants were fitted to the forces in 178 randomly displaced supercells, with Born charges found by perturbation theory with r²SCAN.", "The strongest bonds set the cubic forces' share, which says little of a loosely held atom.", "The carriers' medians are weighted by the heat that each mode carries, and that of the free path needn't be the product of the other two. These medians follow whichever modes still carry the heat, so more scattering can raise them.", "Branches are counted from the lowest at each wavevector.", "The phonons' mesh has 1,210 wavevectors, and a listed mode's share of the heat is that of all its equivalent wavevectors together. The modes nearest Γ also stand for the longer waves that the mesh misses, so their shares, and those of the lowest frequencies, depend on the mesh.", "The grains' walls are taken to scatter every phonon. The values by axis within one grain have the bulk crystal's tunnelling.", "An element's sites are numbered in the order in which the structure lists them.", "Wavevectors q are in the reciprocal axes of the conventional cell."], "values": {"conductivity_W_per_m_K": 19, "conductivity_by_axis_W_per_m_K": {"a": 19, "b": 20, "c": 19}, "principal_conductivities_W_per_m_K": [18, 19, 20], "isotopically_pure_conductivity_W_per_m_K": 20, "conductivity_in_100_nm_grains_W_per_m_K": 7.5, "conductivity_by_axis_within_one_100_nm_grain_W_per_m_K": {"a": 7.0, "b": 7.7, "c": 7.5}, "frequency_below_which_heat_is_carried_in_100_nm_grains_cm-1": {"50%": 69, "90%": 146}, "percent_of_heat_by_the_lowest_three_branches_in_100_nm_grains": 59, "lattice_thermal_diffusivity_mm2_per_s": 11, "isochoric_heat_capacity_MJ_per_m3_K": 1.74, "heat_carriers": {"median_free_path_nm": 220, "median_speed_km_per_s": 2.8, "median_lifetime_ps": 62, "percent_of_heat_capacity_that_carries_half_the_heat": 0.77}, "frequency_below_which_heat_is_carried_cm-1": {"50%": 48, "90%": 104}, "percent_of_heat_by_frequency_cm-1": {"0 to 20": 9, "20 to 40": 30, "40 to 60": 24, "60 to 80": 19, "80 to 100": 6, "100 to 120": 4, "120 to 140": 3, "over 140": 5}, "percent_of_heat_by_branch": {"1": 31, "2": 26, "3": 25, "4": 2, "5": 2, "6": 3, "7 to 24": 12}, "modes_that_carry_the_most_heat": [{"branch": 3, "at": "q = (0, 1/11, 0)", "equivalent_wavevectors": 2, "frequency_cm-1": 26, "speed_km_per_s": 4.8, "lifetime_ps": 350, "percent_of_heat": 2.9}, {"branch": 3, "at": "q = (1/5, 0, 0)", "equivalent_wavevectors": 2, "frequency_cm-1": 28, "speed_km_per_s": 4.7, "lifetime_ps": 280, "percent_of_heat": 2.4}, {"branch": 3, "at": "q = (1/5, 0, −1/11)", "equivalent_wavevectors": 2, "frequency_cm-1": 32, "speed_km_per_s": 5.0, "lifetime_ps": 220, "percent_of_heat": 2.2}, {"branch": 3, "at": "q = (0, 0, 1/11)", "equivalent_wavevectors": 2, "frequency_cm-1": 31, "speed_km_per_s": 5.0, "lifetime_ps": 210, "percent_of_heat": 2.0}, {"branch": 1, "at": "q = (0, 0, 1/11)", "equivalent_wavevectors": 2, "frequency_cm-1": 16, "speed_km_per_s": 3.0, "lifetime_ps": 510, "percent_of_heat": 1.8}, {"branch": 3, "at": "q = (1/5, 1/11, 0)", "equivalent_wavevectors": 4, "frequency_cm-1": 42, "speed_km_per_s": 5.0, "lifetime_ps": 110, "percent_of_heat": 1.8}, {"branch": 1, "at": "q = (1/5, 1/11, 0)", "equivalent_wavevectors": 4, "frequency_cm-1": 19, "speed_km_per_s": 2.4, "lifetime_ps": 460, "percent_of_heat": 1.7}, {"branch": 2, "at": "q = (1/5, 0, 0)", "equivalent_wavevectors": 2, "frequency_cm-1": 20, "speed_km_per_s": 3.2, "lifetime_ps": 400, "percent_of_heat": 1.5}], "heat_capacity_weighted_anharmonic_linewidth_percent_of_frequency": 0.76, "cubic_forces_at_classical_thermal_displacements_percent_of_harmonic": 17, "four_phonon_percent_of_heat_carrying_phonons_scattering": 8, "tunnelling_percent_of_conductivity": 0}, "structure": {"cell": {"a": 12.393, "b": 5.625, "c": 5.605, "beta": 116.63}, "sites": [["Zn", "4c", 0.1208, 0, 0.8612], ["Ge", "4c", 0.1236, 0.4862, 0.3786], ["As", "2a", 0, 0.7392, 0], ["As", "4c", 0.2499, 0.2404, 0.2488], ["P", "2b", 0, 0.2484, 0.5]], "relaxed_in": "r²SCAN", "starting_structure": "a calculated one from the Open Quantum Materials Database"}, "ground_state": {"method": "r²SCAN", "program": "dft", "energy_above_hull_meV_per_atom": 3, "magnetic_order": "none"}, "notes_on_the_results": {"notes": ["The direction of the lowest principal value lies 21° from a.", "The conductivity would be 9% higher without four-phonon scattering, and 1% lower in the relaxation-time approximation.", "Our own correction for the longest sound waves, which phono3py's mesh samples poorly, gives 13% of the conductivity.", "By the fitted force constants, the lowest optical mode at Γ is 80 cm⁻¹, with 46% of its kinetic energy on Zn, 35% on As (21% on As2 and 15% on As1) and 15% on Ge; and the lowest mode of the waves that double the cell, at q = (1/2, 1/2, 1/2), is 61 cm⁻¹, with 48% of its kinetic energy on As (46% on As2), 32% on Zn and 20% on Ge.", "A separate calculation of its harmonic spectrum, by frozen waves, found no imaginary mode at its own wavevectors.", "The remaining notes are on the crystal's structure and ground state.", "At its size, the gap in r²SCAN is typically 20 to 40% too narrow, by our tests, and can be under half the real one."]}, "run_times": {"this_property": ["Drawing of randomly displaced supercells: 2 s on 4 vCPUs (AMD EPYC).", "r²SCAN single point, 62 runs: from 9 s (40 atoms, 2×2×2 k-mesh) to 27 s (40 atoms, 3×3×3 k-mesh) on 16 vCPUs (AMD EPYC), summing to 13 min.", "r²SCAN single point, 120 runs: from 12 s (24 atoms, 12 k-points) to 39 s (32 atoms, 12 k-points) on 4 vCPUs (AMD EPYC), summing to 45 min.", "r²SCAN DFPT permittivity and Born charges with their ground state (8 atoms, 128 k-points, 432-point k-mesh for the density and further k-points of its own for the field's response): 2.4 min on 16 vCPUs (AMD EPYC).", "phono3py and FourPhonon, phonon Boltzmann transport with three-phonon scattering and randomly sampled four-phonon processes, after a fit of force constants to given forces (8 atoms, 1,210 three-phonon q-points): 6.5 min on 16 vCPUs (AMD EPYC).", "Together these used 8.9 vCPU-hours."]}}